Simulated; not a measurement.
{"formula": "K3Ag3As2", "space_group": "R-3m", "property": "dielectric response", "method": {"name": "r²SCAN perturbation theory for the field, and r²SCAN+rVV10 finite displacements for the vibrations, at 0 K", "program": "dft", "known_error": "In our tests against measurements, in r²SCAN, electronic permittivities over 5, in transition metals' compounds, were typically 16% too high (12 crystals), and static ones under 20 in those compounds were 13% off (10, mostly measured at room temperature)."}, "notes": ["In our tests on crystals that have gaps under 1.5 eV and no Pb or Bi, the electronic permittivity was up to 40% off.", "The indices and the reflectance, at normal incidence, hold well below the gap and above the vibrations, and the polarisability is by Clausius and Mossotti's relation. A single permittivity is a mean over directions, and the single index and the reflectance follow from the mean electronic permittivity. The principal indices are listed lowest first, and the birefringence is their spread.", "Tensors have x along a and y in the plane of a and b, and a Born tensor is that of the atom at its site's listed position, with a row for each direction of the field. An element's sites are numbered in the structure's order.", "The listed frequencies are harmonic, at Γ and transverse, with each degenerate set given once. Stability away from Γ wasn't calculated.", "The remaining notes are on the crystal's structure and ground state.", "The gap in r²SCAN+rVV10 is typically 20 to 30% too narrow, by our tests."], "caution": "Some of these results are doubtful; see the notes after them.", "values": {"static_permittivity": 11.8, "electronic_permittivity": 7.48, "ionic_permittivity": 4.33, "refractive_index": 2.73, "principal_refractive_indices": [2.47, 2.858, 2.858], "birefringence": 0.388, "reflectance_below_the_gap": 0.216, "electronic_polarisability_Å3_per_formula_unit": 35.1, "static_permittivity_tensor": [[11.9, 0, 0], [0, 11.9, 0], [0, 0, 11.6]], "electronic_permittivity_tensor": [[8.17, 0, 0], [0, 8.17, 0], [0, 0, 6.1]], "born_charges_e": [{"site": "K1", "mean": 1.33, "tensor": [[1.21, 0, 0], [0, 1.21, 0], [0, 0, 1.58]]}, {"site": "K2", "mean": 1.05, "tensor": [[0.99, 0, 0], [0, 0.99, 0], [0, 0, 1.19]]}, {"site": "Ag", "mean": 0.32, "tensor": [[-0.32, 0, 0], [0, 0.97, 1.29], [0, 0.39, 0.32]]}, {"site": "As", "mean": -2.21, "tensor": [[-2.08, 0, 0], [0, -2.08, 0], [0, 0, -2.46]]}], "infrared_active_frequencies_cm-1": [65, 75, 77, 98, 108, 120, 129, 189, 242], "permittivity_that_each_adds": [0.01, 1.1, 1.54, 0.16, 0.04, 0.55, 0.1, 0.68, 0.15], "other_optical_frequencies_cm-1": [72, 102, 131, 146, 198], "highest_polar_longitudinal_frequency_cm-1": 252}, "structure": {"cell": {"a": 5.909, "c": 21.313}, "sites": [["K", "3a", 0, 0, 0], ["K", "6c", 0, 0, 0.4089], ["Ag", "9d", 0.5, 0, 0.5], ["As", "6c", 0, 0, 0.2557]], "relaxed_in": "r²SCAN+rVV10", "starting_structure": "a measured one from the Crystallography Open Database"}, "ground_state": {"method": "r²SCAN+rVV10", "program": "dft", "energy_above_hull_meV_per_atom": 0, "magnetic_order": "none"}, "notes_on_the_results": {"notes": ["The least direct gap is only 1.29 eV in r²SCAN+rVV10, whose gaps are usually too narrow, so the electronic permittivity and the figures that grow with it may be too large. In our tests r²SCAN's ε∞ was 7% above measurement in GaAs, but 29% in Cu₂O, whose band edge has d states.", "Of the 4.33 that the ions add to the mean permittivity, 1.54 comes from the vibration at 77 cm⁻¹ (kinetic energy 86% K and 11% Ag), 1.10 from that at 75 cm⁻¹ (94% K) and 0.68 from that at 189 cm⁻¹ (56% Ag and 41% As). The polar vibrations' mean frequency, weighted by what each adds and taken over inverse squares, is 89 cm⁻¹.", "The lowest optical vibration's kinetic energy is 88% Ag, and the highest one's 54% Ag and 46% As.", "The structure's symmetry forbids piezoelectricity."]}, "run_times": {"this_property": ["r²SCAN+rVV10 finite-difference Γ-point phonons with their ground state (8 atoms, 128 k-points): 37 s on 16 vCPUs (AMD EPYC).", "r²SCAN DFPT permittivity and Born charges with their ground state (8 atoms, 128 k-points, further k-points of its own for the field's response): 22 s on 16 vCPUs (AMD EPYC).", "Together these used 16 vCPU-minutes."]}}